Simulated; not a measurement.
{"formula": "K2AuSbCl6", "space_group": "P1", "property": "Mössbauer parameters", "of": {"nucleus": "121Sb"}, "method": {"name": "r²SCAN+rVV10", "program": "dft", "known_error": "In our tests its isomer shifts missed 16 measured ones by 0.5 mm/s on average, and its quadrupole couplings missed 83 measured ones of various elements, three of them Sb's, by 10% in the median."}, "notes": ["The parameters are for atoms at rest. Velocities are for the γ ray of 37.13 keV. The coupling is eQVzz, for the ground level's tabulated quadrupole moment Q of −543 mb (Stone, IAEA, INDC(NDS)-0833, 2021).", "The isomer shift is against InSb, from the density at the nucleus by a straight line that is fitted to the measured shifts of 16 sites. In our tests that line put InSb itself at +0.47 mm/s, and not at zero. How well it ranks similar crystals hasn't been tested.", "Spin–orbit coupling is left out, which can move the gradients at and beside Au and Sb. In our tests it moved some heavy elements' by next to nothing, and Bi's in Bi₂Se₃ by over half.", "Where the asymmetry is near 1, the signs and Vzz's axis say little.", "The remaining notes are on the crystal's structure and ground state.", "In our tests on compounds of Rh, Ir, Pd, Pt or Au with oxygen or a halogen, the gap in r²SCAN+rVV10 was typically 30 to 50% narrower than HSE06's, which may itself be too wide.", "With spin–orbit coupling a gap in r²SCAN+rVV10 is usually too narrow, so it needn't be nearer the real one than the gap without."], "caution": "The crystal's structure or ground state is in some doubt; see the notes after the results.", "structure": {"cell": {"a": 7.587, "b": 7.429, "c": 7.281, "alpha": 60.48, "beta": 89.85, "gamma": 61.12}, "sites": [["K", "1a", 0, 0, 0], ["K", "1a", 0.4462, 0.0528, 0.4204], ["Au", "1a", 0.2268, 0.6096, 0.8105], ["Sb", "1a", 0.6787, 0.6014, 0.1246], ["Cl", "1a", 0.0084, 0.1373, 0.3402], ["Cl", "1a", 0.3638, 0.0719, 0.8798], ["Cl", "1a", 0.452, 0.5031, 0.35], ["Cl", "1a", 0.5668, 0.4912, 0.8167], ["Cl", "1a", 0.8366, 0.671, 0.3609], ["Cl", "1a", 0.8801, 0.7702, 0.7963]], "relaxed_in": "r²SCAN+rVV10", "starting_structure": "a calculated one from the Alexandria database"}, "values": {"sites": {"Sb": {"isomer_shift_mm_per_s": -9.55, "quadrupole_coupling_mm_per_s": -2.04, "Vzz_1e21_V_per_m2": 4.64, "asymmetry": 0.83, "Vzz_axis": "at 53° to its shortest bond (to Cl)"}}}, "ground_state": {"method": "r²SCAN+rVV10", "program": "dft", "energy_above_hull_meV_per_atom": 76, "magnetic_order": "none"}, "notes_on_the_results": {"notes": ["By Löwdin's projections, Sb's valence shell holds 1.93 s and 1.98 p electrons, of which the p orbital along the axis of Vzz holds 0.63 electrons, and the two across it 0.68 each on average. These counts move charge from anions to cations, so they compare only between sites with like neighbours, and to about 0.03 electron. In our tests an imbalance of under 0.2 electron followed the gradient poorly. In a few test crystals an s electron was worth about −19 mm/s of shift, and a p electron +1.", "The remaining notes are on the crystal's structure and ground state.", "The crystal's relaxation moved far from the starting structure."]}, "run_times": {"this_property": ["r²SCAN+rVV10 single point with electric field gradients (10 atoms, 5×5×5 k-mesh): 17 s on 16 vCPUs (Intel Xeon).", "r²SCAN+rVV10 single point (10 atoms, 5×5×5 k-mesh): 20 s on 16 vCPUs (Intel Xeon).", "Together these used 9.9 vCPU-minutes."]}}